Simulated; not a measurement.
{"formula": "Sr4AuIn", "space_group": "C2/c", "property": "Mössbauer parameters", "of": {"nucleus": "197Au"}, "method": {"name": "r²SCAN", "program": "dft", "known_error": "Those of linear gold(I) were 11 to 38% too small, and those of square-planar gold(III) up to 1.9 mm/s off, most of all where the measured one is near zero."}, "notes": ["Spin–orbit coupling is left out, which can move the gradients at and beside Au and In. In our tests it moved some heavy elements' by next to nothing, and Bi's in Bi₂Se₃ by over half.", "The line was fitted to shifts from −1.47 to +2.45 mm/s, so one outside that range may be further off."], "values": {"sites": {"Au": {"isomer_shift_mm_per_s": null, "quadrupole_splitting_mm_per_s": 1.57, "Vzz_1e21_V_per_m2": 14.6, "asymmetry": 0.27, "Vzz_axis": "at 36° to its shortest bond (to Sr)"}}}, "structure": {"cell": {"a": 10.276, "b": 15.162, "c": 7.382, "beta": 123.34}, "sites": [["Sr", "8f", 0.1207, 0.1782, 0.0872], ["Sr", "8f", 0.2062, 0.4423, 0.2769], ["Au", "4e", 0, 0.0036, 0.25], ["In", "4e", 0, 0.6345, 0.25]], "relaxed_in": "r²SCAN", "starting_structure": "a calculated one from the Alexandria database"}, "ground_state": {"method": "r²SCAN", "program": "dft", "energy_above_hull_meV_per_atom": 64, "magnetic_order": "none"}, "notes_on_the_results": {"notes": ["The parameters are for atoms at rest. Velocities are for the γ ray of 77.3 keV. The splitting has the sign of eQVzz, for the ground level's tabulated quadrupole moment Q of +547 mb (Stone, IAEA, INDC(NDS)-0833, 2021).", "At Au the isomer shift comes out as +6.89 mm/s.", "By Löwdin's projections in the DFT code, Au's d orbitals hold 9.70 electrons, and dxy + dx²−y² − (dxz + dyz)/2 − dz² is +0.01, with z along the axis of Vzz. These counts move charge from anions to cations, so they compare only between sites with like neighbours, and to about 0.03 electron. A positive imbalance makes Vzz more positive, but uneven p orbitals, which aren't counted, often outweigh it.", "The isomer shift is against a source in Pt, from the density at the nucleus by a straight line that is fitted to the measured shifts of 12 sites. It misses those by nearly a fifth of their range, so the shift isn't given as a value."]}, "run_times": {"this_property": ["r²SCAN single point with electric field gradients (12 atoms, 441 k-points): 1.8 min on 4 vCPUs (Intel Xeon).", "r²SCAN single point with electric field gradients on a coarser k-mesh as a check (12 atoms, 192 k-points): 50 s on 4 vCPUs (Intel Xeon).", "r²SCAN single point (12 atoms, 192 k-points): 38 s on 16 vCPUs (Intel Xeon).", "Together these used 21 vCPU-minutes."]}}